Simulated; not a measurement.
{"formula": "Sr2Cu2ThSe5", "space_group": "C2/m", "property": "orbital make-up of the electronic states", "method": {"name": "r²SCAN+rVV10, with Löwdin's projections of the states", "program": "our DFT code", "known_error": "In our tests on 61 crystals, our DFT code and VASP agreed within 0.05 eV on a centre and 1 point on a share nine times in ten, but another choice of orbitals often changes a share by 10 to 60% of itself, and typically moves a centre by 0.1 eV, or by 0.3 for an early metal's d and 0.7 for a metal's p."}, "notes": ["Our DFT code projects the states on free atoms' orbitals, made orthogonal by Löwdin's method, and our own script averages over energy, so counts and shares are approximate.", "A shell's centre is the mean energy of the middle 80% of its filled states, over all its element's atoms, and its marks are the means around their 10% and 90% points. Its count includes its share of the bonds, so a formally empty shell has one too.", "Energies are from the valence-band top, and states are counted down to −12 eV, or −17 for Th 6d and Se 4p. A shell may have gaps between its marks, so its centre is a mean and needn't be a level. Weight in a distant band can pull a mark far out, and the centre too.", "The shares of the highest filled and the lowest empty state are means over any states that are degenerate with them. Those within 0.3 eV can differ, since a flatter band nearby can outweigh that state.", "In reality the 5f states of Th are much changed by spin–orbit coupling and by correlation, which are left out, so their figures are only a rough guide.", "The rest of the states lies in shells that aren't named, such as most elements' outer s, or in no orbital, as between the atoms. Most metals' empty p shells aren't projected on, so their neighbours' counts and shares take in part of that weight.", "The empty d shell of Sr is projected on for the shares, and not for the counts.", "The d shells of Sr and Th are wide enough to take in part of the neighbours' states, so their weight in the filled states can be too high.", "The f shell of Th is empty in the free atom, so its count is mixed in from other states, and its weight in the filled states depends much on the projection.", "r²SCAN puts the empty f levels of Th too low, so their share of the lowest empty states can be too high.", "These states are calculated without spin–orbit coupling, which would split Se 4p, Th 5f and Th 6d.", "The remaining notes are on the crystal's structure and ground state.", "r²SCAN+rVV10 puts Cu's and Ag's filled d levels too high, so such a compound's gap is typically 0.6 to 1.1 eV too narrow, and can close."], "structure": {"cell": {"a": 13.58, "b": 4.166, "c": 9.641, "beta": 115.27}, "sites": [["Sr", "4i", 0.1703, 0, 0.687], ["Cu", "4i", 0.444, 0, 0.7086], ["Th", "2a", 0, 0, 0], ["Se", "2d", 0, 0.5, 0.5], ["Se", "4i", 0.159, 0, 0.3173], ["Se", "4i", 0.3769, 0, 0.0724]], "relaxed_in": "r²SCAN+rVV10", "starting_structure": "a calculated one, made by putting other elements into a structure from the Materials Project or the Crystallography Open Database and relaxing it with the learned potential PET-OMat"}, "values": {"filled_shells": {"Cu 3d": {"electrons_per_atom": 9.7, "centre_eV": -2.02, "lower_mark_eV": -3.5, "upper_mark_eV": -0.8}, "Th 6d": {"electrons_per_atom": 2.5, "centre_eV": null, "lower_mark_eV": null, "upper_mark_eV": -1.3}, "Th 5f": {"electrons_per_atom": 0.6, "centre_eV": -1.83, "lower_mark_eV": -3.8, "upper_mark_eV": -0.5}, "Se 4p": {"electrons_per_atom": 4.9, "centre_eV": -2.85, "lower_mark_eV": -4.5, "upper_mark_eV": -0.8}}, "shares_within_0.3_eV_of_the_valence_band_top_percent": {"Se 4p": 51, "Cu 3d": 37, "Th 5f": 3, "Sr 4d": 3, "Th 6d": 3, "the rest": 3}, "shares_within_0.3_eV_of_the_conduction_band_bottom_percent": {"Th 6d": 60, "Sr 4d": 13, "Se 4p": 11, "Cu 3d": 5, "Th 5f": 3, "the rest": 7}, "shares_of_the_highest_filled_state_percent": {"Se 4p": 57, "Cu 3d": 37, "Th 5f": 4, "Sr 4d": 1, "the rest": 1}, "shares_of_the_lowest_empty_state_percent": {"Th 6d": 62, "Sr 4d": 18, "Se 4p": 8, "Cu 3d": 4, "the rest": 8}}, "ground_state": {"method": "r²SCAN+rVV10", "program": "our DFT code", "energy_above_hull_meV_per_atom": 7, "magnetic_order": "none"}, "notes_on_the_results": {"notes": ["Part of Th 6d lies far down, among the s bands, which pull its lower mark down to −11.9 eV, and can pull its centre too, which comes out at −4.05 eV, so neither is given as a value."]}, "run_times": {"this_property": ["Our DFT code, r²SCAN+rVV10 single point with density of states, 2 runs (10 atoms, 8×8×8 k-mesh, 15×15×15 k-mesh for the density of states): 2.0 min each on 16 vCPUs (Intel Xeon).", "Of these, the runs added for the analysis of the shells (methods run: r²SCAN+rVV10) used 31 vCPU-minutes.", "Of these, the runs added for the analysis of the band edges (methods run: r²SCAN+rVV10) used 31 vCPU-minutes.", "A calculation may also rest on runs that weren't added for it."]}}